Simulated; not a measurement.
{"formula": "HfZr4Cu", "space_group": "P4/mmm", "property": "plasma frequency and Fermi velocity", "method": {"name": "r²SCAN", "program": "The DFT code and BoltzTraP2 26.3.1", "known_error": "In our tests on 28 metals, its plasma frequencies missed the measured ones by 13% in the median and were mostly too high, most of all in the magnets Fe and FeSn, at 1.7 and 2.6 times the measured."}, "notes": ["BoltzTraP2 interpolated the bands from 396 irreducible k-points. The sums over the Fermi surface are at 300 K, without spin–orbit coupling. The plasma frequency is Drude's, unscreened. All electrons are taken to have one mean free path λ, which isn't calculated. Correlations that make electrons heavier are left out."], "values": {"plasma_frequency_eV": 3.78, "rms_fermi_velocity_1e5_m_per_s": 3.23, "resistivity_times_mean_free_path_1e-16_ohm_m2": 12.3, "lowest_plasma_frequency_eV": 2.97, "highest_plasma_frequency_eV": 4.13, "resistivity_times_mean_free_path_along_best_axis_1e-16_ohm_m2": 10.1, "resistivity_times_mean_free_path_along_worst_axis_1e-16_ohm_m2": 21.5}, "structure": {"cell": {"a": 3.194, "c": 12.43}, "sites": [["Hf", "1a", 0, 0, 0], ["Zr", "2g", 0, 0, 0.361], ["Zr", "2h", 0.5, 0.5, 0.1805], ["Cu", "1d", 0.5, 0.5, 0.5]], "relaxed_in": "r²SCAN", "starting_structure": "a calculated one from the Alexandria database"}, "ground_state": {"method": "r²SCAN", "program": "dft", "energy_above_hull_meV_per_atom": 61, "magnetic_order": "none"}, "notes_on_the_results": {"notes": ["The plasma frequency is 4.13 eV in the ab plane and 2.97 along c, with a root mean square of 3.78. On their own k-mesh, these sums have 1.11 states per eV and atom at the Fermi level.", "The resistivity times λ is 10.1 × 10⁻¹⁶ Ω m² in the ab plane and 21.5 along c, with a harmonic mean of 12.3."]}, "run_times": {"this_property": ["r²SCAN single point with band energies, 2 runs (6 atoms, 324 k-points): 12 s (bands at 72 k-points) and 14 s (bands at 180 k-points) on 4 vCPUs (AMD EPYC).", "r²SCAN single point with band energies, 3 runs (6 atoms, 324 k-points): from 9 s to 11 s (both of those: bands at 320 k-points) on 16 vCPUs (AMD EPYC), summing to 29 s.", "BoltzTraP2, band interpolation and Boltzmann transport, 3 runs (6 atoms): from 4 s (8 bands, 72 irreducible k-points) to 5 s (9 bands, 396 irreducible k-points) on 4 vCPUs (Intel Xeon), summing to 13 s.", "Together these used 10 vCPU-minutes."]}}